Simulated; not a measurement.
{"formula": "Cu3SnBr2F6", "space_group": "C2/m", "property": "relaxed structure and formation energy", "method": {"name": "r²SCAN+U (U = 3 eV on Cu)", "program": "dft", "known_error": "On oxides, oxysalts and halides of mono- and divalent Cu in our tests, each left out of the fit of its elements' energies, it missed measured formation enthalpies by 0.02 eV per atom on average. Its competing phases and elements may have used any of our builds. Put on one zero, their energies agreed within 0.13 meV per atom in nine of ten, but about one magnetic run in fifty ended in another state."}, "notes": ["DFT took every step of the relaxation. No distortion of lower symmetry was looked for, except any that an order of spins or orbitals brings, so the crystal may be unstable against one.", "The values with spin–orbit coupling rest on a further run, with no atom moved and the spins started along c. All the others leave it out.", "The hull is built from a list of measured and predicted phases of these elements, in the same method. Most of those were relaxed by a learned potential and then loosely by DFT, which in a few left the potential's cell as it was.", "The energies of the metals with a U, and of O₂, F₂ and Cl₂, each have a shift that is fitted to measured formation enthalpies.", "A label such as Cu1 counts that element's sites, in the structure's order.", "Our list of phases has no other structure of this formula, so none was compared.", "r²SCAN+U can choose the wrong magnetic order, or give one to a crystal that really has none."], "caution": "Some of these results are doubtful; see the notes after them.", "structure": {"cell": {"a": 16.09, "b": 5.545, "c": 5.3, "beta": 101.93}, "sites": [["Cu", "2a", 0, 0, 0], ["Cu", "4f", 0.25, 0.25, 0.5], ["Sn", "2d", 0, 0.5, 0.5], ["Br", "4i", 0.1833, 0, 0.1741], ["F", "4i", 0.3824, 0, 0.5269], ["F", "8j", 0.026, 0.2441, 0.7709]], "relaxed_in": "r²SCAN+U (U = 3 eV on Cu)", "before_relaxation": {"source": "a calculated one from the Alexandria database", "space_group": "C2/m", "cell": {"a": 14.411, "b": 5.91, "c": 5.044, "beta": 94.2}, "sites": [["Cu", "2a", 0, 0, 0], ["Cu", "4f", 0.25, 0.25, 0.5], ["Sn", "2d", 0, 0.5, 0.5], ["Br", "4i", 0.1948, 0, 0.1743], ["F", "4i", 0.3737, 0, 0.638], ["F", "8j", 0.043, 0.2517, 0.7581]]}}, "values": {"formation_energy_eV_per_atom": -1.702, "energy_above_hull_meV_per_atom": 77, "band_gap_eV": 0.0, "states_at_fermi_level_per_eV_per_atom": 0.18, "unenhanced_sommerfeld_coefficient_mJ_per_K2_per_mol_of_atoms": 0.43, "density_g_per_cm3": 4.19, "volume_Å3_per_atom": 19.28, "magnetic_order": "ferromagnetic", "kind_of_order_is_decided_in_this_method": false, "net_moment_μB_per_formula_unit": 1.0, "formation_energy_with_spin_orbit_eV_per_atom": -1.699, "band_gap_with_spin_orbit_eV": 0.0, "states_at_fermi_level_with_spin_orbit_per_eV_per_atom": 0.19, "dimensions_of_bonding": 3, "is_polar": false, "nearest_neighbours_Å": {"Cu–F": 1.92, "Sn–F": 1.93, "Cu–Br": 2.3}, "neighbours": {"Cu1": "4 F at 1.92 Å and 2 Br at 2.90 Å [CuF₄Br₂ octahedron, angles 82 to 98°]", "Cu2": "2 Br at 2.30 Å, 2 F at 2.52 Å and 2 Cu at 2.77 Å", "Sn": "6 F (2 at 1.93 and 4 at 2.00 Å) [SnF₆ octahedron]", "Br": "3 Cu (2 at 2.30 and 1 at 2.90 Å, the nearest two 74° apart)", "F1": "1 Sn at 1.93 Å and 2 Cu at 2.52 Å", "F2": "1 Cu at 1.92 Å and 1 Sn at 2.00 Å (Cu–F–Sn 156°)"}, "shortest_distances_of_other_pairs_Å": {"Cu–Sn": 3.84}, "lowest_mixture_of_other_formulas": [{"formula": "CuSnF6", "space_group": "P-1", "share_of_atoms": 0.667, "formation_energy_eV_per_atom": -2.41, "structure_is_from": "the Materials Project"}, {"formula": "CuBr", "space_group": "F-43m", "share_of_atoms": 0.333, "formation_energy_eV_per_atom": -0.516}], "energy_above_that_mixture_meV_per_atom": 77}, "notes_on_the_results": {"notes": ["The states at the Fermi level are averaged over about 0.1 eV. Its bands overlap so little that this average may be what gives it most of them, so they and the Sommerfeld coefficient are only rough.", "The crystal's relaxation moved far from the starting structure.", "Through its 2 Br and 4 F, Cu1 shares corners with 4 Cu (Cu–Br–Cu 122°) and 4 Sn. Through its 2 Br and 2 F, Cu2 shares edges with 2 Cu, and corners with 2 Cu (Cu–Br–Cu 122°) and 2 Sn. Through its 6 F, Sn shares corners with 8 Cu.", "Started from a learned potential's guess instead, DFT relaxes the crystal into another form, which isn't clearly lower.", "The formation energy is relative to Cu's fitted energy, grey Sn, solid Br₂ and F₂'s fitted energy.", "The magnetic order is undecided, since the lowest states are too close to rank with confidence.", "Occupations of the d shells' natural orbitals, out of 1 for each spin, with U = 3 eV on Cu: Cu1, majority 1.00 × 2, 0.99 × 3 and minority 1.00 × 2, 0.99 × 2, 0.23; Cu2, majority 1.00 × 4, 0.96 and minority 1.00 × 3, 0.99, 0.94.", "The electrons with a U may settle in several states, and this is the lowest that a search found in this cell.", "It has no gap, as the valence and conduction bands overlap, by at least 0.07 eV.", "With spin–orbit coupling it has no gap, as the valence and conduction bands, of both spins together, overlap by at least 0.07 eV. Without it there is none, as they overlap by at least 0.07 eV. The two overlaps come from different k-points, so a change in them needn't all be the coupling's.", "The crystal comes out as a metal with its U, which suits insulators: a U favours moments, and an order of charges or orbitals that would open a gap can be missed."]}, "run_times": {"relaxation_and_ground_state": ["The learned potential PET-MAD, first guess at the structure, which DFT may not use (12 atoms): 18 s on 4 vCPUs (AMD EPYC).", "r²SCAN+U single point, 26 runs (12 atoms): from 14 s (90 k-points, light settings) to 37 s (98 k-points, spin-polarised, light settings) on 4 vCPUs (Intel Xeon), summing to 10 min.", "r²SCAN+U single point, 24 runs (spin-polarised): from 6 s (12 atoms, 90 k-points, light settings) to 4.0 min (48 atoms, 128 k-points) on 16 vCPUs, summing to 16 min.", "r²SCAN+U search for the lowest filling of the orbitals, 4 runs (12 atoms, spin-polarised, light settings): from 21 s (18 k-points) to 57 s (15 k-points) on 4 vCPUs (Intel Xeon), summing to 2.2 min.", "r²SCAN+U relaxation, 4 runs (12 atoms, spin-polarised): from 11 s (75 k-points, 2 steps) to 33 s (189 k-points, 4 steps) on 16 vCPUs (Intel Xeon), summing to 90 s.", "r²SCAN+U single point (24 atoms, 49 k-points, spin-polarised, light settings): 26 s on 16 vCPUs (Intel Xeon).", "r²SCAN+U single point with band energies, 3 runs (12 atoms, 480 k-points, spin-polarised): from 35 s (bands at 6 k-points) to 70 s (bands at 264 k-points) on 16 vCPUs (Intel Xeon), summing to 2.6 min.", "r²SCAN+U single point with density of states (12 atoms, 90 k-points, 720-point k-mesh for the density of states, spin-polarised): 1.7 min on 16 vCPUs (Intel Xeon).", "r²SCAN+U+SOC single point with density of states (12 atoms, 90 k-points, 720-point k-mesh for the density of states): 1.9 min on 16 vCPUs (Intel Xeon).", "r²SCAN+U+SOC single point with band energies (12 atoms, 90 k-points, bands at 18 k-points): 49 s on 16 vCPUs (Intel Xeon).", "Together these used 7.6 vCPU-hours."]}}